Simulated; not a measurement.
{"formula": "Sr2MgTeO6", "space_group": "C2/m", "property": "point defect", "of": {"defect": "F on O's site", "site": ["O", "8j", 0.024, 0.2584, 0.2842]}, "method": {"name": "r²SCAN supercell at one k-point, searched from several starting structures in PBEsol, corrected for its size, and set against HSE06's band edges", "program": "VASP 6.6.1, with our DFT code for the band edges and the permittivity, and pydefect 0.10.1 for the correction", "known_error": "Twenty donors' levels were 0.15 eV from measured ones on average, but the seven deeper than 0.1 eV were 0.4 off and the worst 1.4; formation energies were 0.5 eV off for Schottky and Frenkel pairs, nearly all in halides, and a like calculation of neutral oxygen vacancies was 0.8 eV off."}, "notes": ["Charges from +1 to −1 were calculated, in a supercell of 60 atoms whose images lie 9.7 Å apart. There, at one mean-value k-point, away from Γ, VASP relaxed twelve defect structures with PBEsol, and then, with r²SCAN, the best at each charge that the defect held. A relaxation stops, often at its first step in the second functional, once it is predicted to gain under 4 meV more in the first or 8 meV in the second, and that gain is counted. One that runs out of steps may have up to 50 meV left. The size correction (after Kumagai and Oba) uses a static permittivity of 12.9 to 15.8 by axis. Of two sites it is on the one that is lowest at a charge of +1, by 0.00 eV in PBEsol. Its other charges were started only there, and on another site its levels may differ.", "The remaining notes are on the crystal's structure and ground state.", "The gap in r²SCAN is typically 20 to 30% too narrow, by our tests."], "caution": "Some of these results are doubtful; see the notes after them.", "structure": {"cell": {"a": 9.694, "b": 5.596, "c": 5.63, "beta": 125.43}, "sites": [["Sr", "4i", 0.2499, 0, 0.7481], ["Mg", "2a", 0, 0, 0], ["Te", "2d", 0, 0.5, 0.5], ["O", "4i", 0.2594, 0, 0.2133], ["O", "8j", 0.024, 0.2584, 0.2842]], "relaxed_in": "r²SCAN", "starting_structure": "a calculated one from the Materials Project"}, "values": {"host_band_gap_eV": 4.58, "stable_charges": [1, -1], "further_charges_may_be_stable": true, "transition_levels": [{"charges": "+1/-1", "above_valence_band_eV": 3.61, "below_conduction_band_eV": 0.97}], "formation_energy_with_fermi_level_at_valence_band_top_eV": {"+1": -1.62, "0": 2.06, "-1": 5.61}, "formation_energy_with_fermi_level_in_mid_gap_eV": 0.68, "growth_for_these_energies": {"favours_the_defect": "most", "chemical_potentials_from_elements_at_0_K_eV": {"F": -3.7, "O": -1.77}, "in_equilibrium_with": ["elemental Te", "solid Mg₃TeO₆ from the Materials Project", "solid SrF₂ from the Materials Project"]}, "capture_of_a_carrier": {"charge_before": -1, "captures": "hole", "zero_phonon_line_eV": 3.55, "relaxation_energy_eV": 1.4, "mean_phonon_energy_meV": 62, "huang_rhys_factor": 22.7, "classical_barrier_to_nonradiative_capture_eV": 0.82, "emission_peak_if_radiative_eV": 2.15, "emission_width_at_300_K_eV": 0.76}}, "ground_state": {"method": "r²SCAN", "program": "our DFT code", "energy_above_hull_meV_per_atom": 0, "magnetic_order": "none"}, "notes_on_the_results": {"notes": ["Aligned by the mean electrostatic potential, HSE06's valence-band top lies 0.84 eV below r²SCAN's, and its conduction-band bottom 0.27 eV above r²SCAN's, whose gap is 3.47 eV with the supercell's settings. These values leave out spin–orbit coupling, which hardly changes the ground state's gap. Unless it is said below, a deep level stays put while those edges move, so its depth changes by that edge's shift.", "The level (+1/−1) takes more than one electron at once, but there the charge 0 lies 0.06 eV higher, so near that a negative U isn't shown.", "At a charge of +1, it has 1 Mg at 2.08 Å, 1 Te at 2.12 Å and 4 Sr at 2.72 to 3.03 Å, where O had 1 Te at 1.92 Å, 1 Mg at 2.07 Å and 4 Sr at 2.66 to 2.95 Å. At a charge of −1, it has 1 Mg at 1.87 Å and 2 Sr at 2.46 Å, where O had 1 Te at 1.92 Å, 1 Mg at 2.07 Å and 2 Sr at 2.67 Å (of which 1 Te is now 2.53 Å away), and lies 0.7 Å off the site.", "At a charge of −1 the defect can capture a hole from the valence-band top, which frees 3.55 eV. The atoms then move, by 3.3 amu^½ Å in mass-weighted distance, and give 1.40 eV to phonons, so the emission peaks at 2.15 eV. Of that relaxation, 0.43 eV is the correction for the cell's size, mostly for the ions' polarisation beyond it. The motion and its forces are only those within the cell. By the forces that set off that motion, the phonons' mean energy is 62 meV, and so the Huang–Rhys factor is 23. That makes the band 0.69 eV wide at half its height in the cold, and 0.76 eV at 300 K. The two states' parabolas cross 0.82 eV up, which is the classical barrier to capture without light. Any error in HSE06's gap passes into these energies. This capture is at the level (0/−1), 3.55 eV above the valence-band top and 1.03 eV below the conduction-band bottom. That isn't among the levels above, since the state at a charge of 0 misses being stable by 0.06 eV where it comes nearest. In that state, with one unpaired electron and 85% of the atoms' spin on one Te and four O, it has 1 Mg at 1.92 Å, 1 Te at 2.39 Å and 2 Sr at 2.57 to 2.62 Å, where O had 1 Te at 1.92 Å, 1 Mg at 2.07 Å and 2 Sr at 2.67 Å, and lies 0.4 Å off the site. Stiff modes rule the phonons' mean energy, so the Huang–Rhys factor is a lower bound. The hole is taken from its band's edge, though by this method it first traps itself in this crystal, by 0.46 eV, which would lower the zero-phonon line by as much. In our tests in GaN, this method's emission peaks were 0.15 to 0.9 eV too low.", "F₂ and O₂ are taken as no richer than at 1000 K and 1 bar, and all else is at 0 K. With the Fermi level less than 1.62 eV above the valence-band top its energy is below zero, so it would form until it had pushed the Fermi level back.", "Only the nearest neighbours are listed, so longer bonds may be left out. HSE06 often makes so wide a gap too narrow, by a few tenths of an eV or, in the widest, by over 2 eV, so levels may lie further from one edge or both than is given, and one just inside the true gap may be missed. The edges' error also passes into the formation energies of charged states, and of those with a shallow or localised carrier."]}, "run_times": {"this_property": ["Our DFT code, r²SCAN single point (10 atoms, 4×4×4 k-mesh): 4 s on 4 vCPUs (Intel Xeon 6975P-C).", "Our DFT code, HSE06 single point with band energies (10 atoms, 48 k-points, bands at 2 k-points): 35 s on 16 vCPUs (AMD EPYC).", "Our DFT code, r²SCAN single point with band energies (10 atoms, 162 k-points, bands at 4 k-points): 7 s on 4 vCPUs (AMD EPYC).", "Our DFT code, r²SCAN DFPT Γ-point phonons, permittivity and Born charges with their ground state (10 atoms, 4×4×4 k-mesh, further k-points of its own for the field's response): 88 s on 4 vCPUs (Intel Xeon Platinum 8488C).", "pydefect, finite-size charge corrections, 12 runs: 2 to 3 s each on 4 vCPUs, summing to 32 s.", "Its runs, timed or not, include those on the perfect crystal, and any on an element, but not those behind its hull of competing phases."]}}